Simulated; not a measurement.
{"formula": "RhCu3", "space_group": "C2/m", "property": "relaxed structure and formation energy", "method": {"name": "r²SCAN", "program": "dft", "known_error": "On alloys and other crystals with few anions or none in our tests, it missed measured formation enthalpies by 0.05 eV per atom and volumes by 1.5% on average. Its competing phases and elements may have used any of our builds. Put on one zero, their energies agreed within 0.13 meV per atom in nine of ten, but about one magnetic run in fifty ended in another state."}, "notes": ["A learned potential took the relaxation's first steps, and DFT finished it. No distortion of lower symmetry was looked for, except any that an order of spins or orbitals brings, so the crystal may be unstable against one.", "The hull is built from a list of measured and predicted phases of these elements, in the same method. Most of those were relaxed by a learned potential and then loosely by DFT, which in a few left the potential's cell as it was.", "In our tests the cohesive energies of 22 transition metals missed by 0.4 eV per atom on average, and a compound carries its elements' errors in proportion.", "The states at the Fermi level are averaged over about 0.1 eV.", "A label such as Cu1 counts that element's sites, in the structure's order.", "The formation energy is relative to fcc Rh and fcc Cu.", "The calculation leaves out spin–orbit coupling, which is strong on Rh, and can change or remove the moments, and with them the order and any gap."], "caution": "Some of these results are doubtful; see the notes after them.", "values": {"formation_energy_eV_per_atom": 0.037, "energy_above_hull_meV_per_atom": 37, "cohesive_energy_eV_per_atom": 4.24, "band_gap_eV": 0.0, "states_at_fermi_level_per_eV_per_atom": 0.52, "unenhanced_sommerfeld_coefficient_mJ_per_K2_per_mol_of_atoms": 1.23, "density_g_per_cm3": 10.01, "volume_Å3_per_atom": 12.17, "magnetic_order": "antiferromagnetic", "kind_of_order_is_decided_in_this_method": false, "net_moment_μB_per_formula_unit": 0.0, "dimensions_of_bonding": 3, "is_polar": false, "nearest_neighbours_Å": {"Cu–Cu": 2.54, "Rh–Cu": 2.58}, "neighbours": {"Rh": "10 Cu (4 at 2.58, 4 at 2.59 and 2 at 2.60 Å) and 2 Rh at 2.60 Å [cuboctahedron]", "Cu1": "8 Cu (4 at 2.55, 2 at 2.60 and 2 at 2.61 Å) and 4 Rh at 2.58 Å [cuboctahedron]", "Cu2": "9 Cu at 2.54 to 2.61 Å and 3 Rh (2 at 2.59 and 1 at 2.60 Å) [cuboctahedron]"}, "lowest_mixture_of_other_formulas": [{"formula": "Cu", "share_of_atoms": 0.75}, {"formula": "Rh", "share_of_atoms": 0.25}], "energy_above_that_mixture_meV_per_atom": 37}, "structure": {"cell": {"a": 8.589, "b": 2.596, "c": 4.453, "beta": 101.24}, "sites": [["Rh", "2a", 0, 0, 0], ["Cu", "2d", 0, 0.5, 0.5], ["Cu", "4i", 0.2479, 0, 0.7449]], "relaxed_in": "r²SCAN", "before_relaxation": {"source": "a calculated one from the Alexandria database", "space_group": "C2/m", "cell": {"a": 8.68, "b": 2.636, "c": 4.517, "beta": 101.08}, "sites": [["Rh", "2a", 0, 0, 0], ["Cu", "2d", 0, 0.5, 0.5], ["Cu", "4i", 0.2482, 0, 0.7455]]}}, "notes_on_the_results": {"notes": ["Another structure of this formula, one from Alexandria in space group Pnma, lies 28 meV per atom below the crystal. That structure has a formation energy of 0.009 eV per atom and 12.2 Å³ per atom, and is listed with 16 atoms in its primitive cell. On its own mesh of k-points, that structure's gap is zero in r²SCAN.", "The magnetic order is undecided, since the lowest states are too close to rank with confidence. DFT often gives a metal weak moments that the real one lacks, so this one's may not be real."]}, "run_times": {"relaxation_and_ground_state": ["The learned potential PET-MAD, first guess at the structure, which DFT may not use (4 atoms): 13 s on 4 vCPUs (AMD EPYC).", "r²SCAN single point, 6 runs: from 12 s (4 atoms, 192 k-points, spin-polarised) to 45 s (8 atoms, 320 k-points, spin-polarised, light settings) on 4 vCPUs (Intel Xeon), summing to 2.8 min.", "r²SCAN single point (8 atoms, 2,592 k-points, spin-polarised): 78 s on 16 vCPUs (Intel Xeon).", "r²SCAN relaxation, 3 runs (4 atoms, spin-polarised): from 34 s (900 k-points, 7 steps) to 90 s (5,184 k-points, 6 steps) on 16 vCPUs (Intel Xeon), summing to 3.6 min.", "r²SCAN single point, 3 runs (spin-polarised, light settings): from 12 s (8 atoms, 320 k-points) to 30 s (16 atoms, 160 k-points) on 16 vCPUs, summing to 66 s.", "r²SCAN single point with band energies, 2 runs (8 atoms, 2,592 k-points, bands at 295 k-points, spin-polarised): 72 to 96 s each on 16 vCPUs (Intel Xeon).", "Together these used 2.5 vCPU-hours."]}}